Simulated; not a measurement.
{"formula": "C2H6N4NaO4P", "space_group": "C2/c", "property": "lattice thermal conductivity", "of": {"temperature_K": 300}, "method": {"name": "the phonons' Boltzmann equation by relaxation times, with three-phonon and isotope scattering, and wave-like tunnelling between branches, on forces from r²SCAN+rVV10", "program": "The DFT code and phono3py 4.13, with our own scripts for the force constants", "known_error": "In our tests near 300 K, some in PBEsol, crystals that were too anharmonic for this method or had imaginary modes came out at 0.3 to 4 times the measured value."}, "notes": ["The crystal is taken as perfectly ordered, and any mixing of its elements on one kind of site, as in a solid solution, would usually lower the conductivity, and greatly if their masses differ widely.", "Hydrogen's zero-point motion is large, and its effect on the force constants is left out. An element's sites are numbered in the order in which the structure lists them.", "Wavevectors q are in the reciprocal axes of the conventional cell.", "The remaining notes are on the crystal's structure and ground state.", "The gap in r²SCAN+rVV10 is typically 20 to 30% too narrow, by our tests."], "caution": "Some of these results are doubtful; see the notes after them.", "structure": {"cell": {"a": 8.87, "b": 11.625, "c": 6.766, "beta": 103.74}, "sites": [["Na", "4a", 0, 0, 0], ["C", "8f", 0.2068, 0.403, 0.1336], ["P", "4e", 0, 0.2545, 0.25], ["O", "8f", 0.0204, 0.1937, 0.4485], ["O", "8f", 0.1949, 0.0183, 0.816], ["N", "8f", 0.1457, 0.3758, 0.9388], ["N", "8f", 0.1562, 0.3427, 0.2796], ["H", "8f", 0.0852, 0.3012, 0.9098], ["H", "8f", 0.1931, 0.4138, 0.8329], ["H", "8f", 0.2187, 0.3598, 0.4227]], "relaxed_in": "r²SCAN+rVV10", "starting_structure": "a calculated one from the Materials Project"}, "values": {"conductivity_W_per_m_K": null}, "ground_state": {"method": "r²SCAN+rVV10", "program": "dft", "energy_above_hull_meV_per_atom": 38, "magnetic_order": "none"}, "notes_on_the_results": {"notes": ["The conductivity isn't settled, since the fitted force constants give imaginary phonons, among them one of 11i cm⁻¹ at q = (1/2, 1/2, 0) (in the Brillouin zone of C2/c), with 40% of its kinetic energy on O (24% on O1 and 17% on O2), 23% on N (12% on N1 and 11% on N2) and 15% on P, so the crystal may be unstable at 0 K in this method, though the error from the fit or the k-points can be as large in a soft mode.", "With the imaginary modes simply left out, phono3py gives 1.2 W/(m K) at 300 K, as a mean over directions, with principal values from 1.0 to 1.4. That is by relaxation times and tunnelling, and without four-phonon scattering. It may be far off, and counts as no value. In our test in DFT, five real crystals with modes of up to 110i cm⁻¹ came out at 0.3 to 1.9 times their measured conductivities.", "In its harmonic spectrum, by frozen waves, a mode at Γ or on the zone's boundary is too soft, beside the calculation's noise, to be sure of its frequency or that it's real."]}, "run_times": {"this_property": ["Drawing of randomly displaced supercells: 5 s on 4 vCPUs (AMD EPYC).", "r²SCAN+rVV10 single point, 74 runs: from 8 s (108 atoms, 4 k-points) to 26 s (180 atoms, 2×2×2 k-mesh) on 16 vCPUs (AMD EPYC), summing to 17 min.", "r²SCAN DFPT permittivity and Born charges with their ground state (36 atoms, 30 k-points, further k-points of its own for the field's response): 18 s on 16 vCPUs (AMD EPYC).", "phono3py, harmonic phonons, after a fit of force constants to given forces (36 atoms, 150 q-points): 8.7 min on 16 vCPUs (AMD EPYC).", "phono3py, phonon Boltzmann transport by relaxation times with three-phonon scattering, after a fit of force constants to given forces (36 atoms, 150 q-points): 13 min on 16 vCPUs (AMD EPYC).", "Together these used 10 vCPU-hours."]}}